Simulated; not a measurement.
{"formula": "Hf2Ni2AlSb", "space_group": "I-42d", "property": "Seebeck coefficient against doping and temperature", "of": {"carriers": "holes"}, "method": {"name": "Boltzmann equation at a constant relaxation time, on HSE06's bands with spin–orbit coupling, as our own script fitted them to its levels and r²SCAN's", "program": "The DFT code and BoltzTraP2 26.3.1", "known_error": "In our tests on 16 doped crystals with gaps under 1 eV in r²SCAN, it missed 66 measured coefficients by 20 μV/K in the median, and nine in ten by under 70."}, "notes": ["BoltzTraP2 interpolated the bands from 228 k-points that symmetry leaves distinct, and misses further points near the edges by about 2 meV.", "In an intermetallic compound of a transition metal, HSE06 can make the gap far too wide.", "The undoped values hang on the gap, and the coefficient above all on the assumption that electrons and holes have the same relaxation time. At 300 K they hold only for a perfect crystal, since a real one's defects can outnumber so few carriers. At 300 K the coefficient can be tens of μV/K off, since the sums count no state over 18 kT from the Fermi level.", "Each mass is that of one parabolic band with as many holes and the same conductivity or Seebeck coefficient. Those are of the holes alone, and count the undoped crystal's own among them.", "The values without an axis are for grains of all orientations side by side.", "While one sign of carrier conducts, the coefficient depends on how the relaxation time changes with energy, and not on its length. The second set of values has scattering in proportion to the density of states, which in doped crystals missed measurements by more, nearly always falling short, and sometimes had the wrong sign.", "Doping only moves the Fermi level in the static crystal's bands, which is crude at 10²¹ per cm³. Phonon drag and polarons are left out, and whether the crystal can be so doped or so heated isn't calculated.", "The remaining notes are on the crystal's structure and ground state.", "In an intermetallic compound, boride, carbide or silicide of a transition metal, the gap in r²SCAN can be too wide as well as too narrow."], "caution": "Some of these results are doubtful; see the notes after them.", "values": {"net_doping_per_cm3": [1e+18, 1e+19, 1e+20, 1e+21], "seebeck_coefficient_microvolt_per_K": {"300 K": [622, 425, 239, 90], "600 K": [333, 521, 332, 152], "900 K": [-209, 69, 365, 188]}, "seebeck_coefficient_with_scattering_by_density_of_states_microvolt_per_K": {"300 K": [482, 290, 141, 35], "600 K": [-182, 404, 242, 84], "900 K": [-356, -270, 247, 125]}, "seebeck_coefficient_by_axis_microvolt_per_K": {"a": {"300 K": [626, 430, 244, 95], "600 K": [334, 527, 338, 157], "900 K": [-196, 84, 369, 191]}, "c": {"300 K": [611, 414, 228, 75], "600 K": [329, 506, 317, 139], "900 K": [-241, 31, 353, 181]}}, "conductivity_over_relaxation_time_1e18_per_ohm_m_s": {"300 K": [0.025, 0.25, 2.4, 21], "600 K": [0.032, 0.21, 2.0, 18], "900 K": [0.43, 0.39, 1.7, 15]}, "conductivity_over_relaxation_time_by_axis_1e18_per_ohm_m_s": {"a": {"300 K": [0.026, 0.26, 2.5, 23], "600 K": [0.034, 0.22, 2.2, 20], "900 K": [0.46, 0.42, 1.9, 17]}, "c": {"300 K": [0.023, 0.23, 2.2, 17], "600 K": [0.026, 0.17, 1.7, 14], "900 K": [0.37, 0.32, 1.3, 11]}}, "undoped_seebeck_coefficient_microvolt_per_K": {"300 K": -460, "600 K": -283, "900 K": -235}, "undoped_seebeck_coefficient_with_scattering_by_density_of_states_microvolt_per_K": {"300 K": -877, "600 K": -487, "900 K": -359}, "undoped_seebeck_coefficient_by_axis_microvolt_per_K": {"a": {"300 K": -541, "600 K": -279, "900 K": -223}, "c": {"300 K": -166, "600 K": -292, "900 K": -265}}, "undoped_conductivity_over_relaxation_time_1e18_per_ohm_m_s": {"300 K": 2.4e-05, "600 K": 0.031, "900 K": 0.45}, "undoped_conductivity_over_relaxation_time_by_axis_1e18_per_ohm_m_s": {"a": {"300 K": 2.9e-05, "600 K": 0.034, "900 K": 0.48}, "c": {"300 K": 1.6e-05, "600 K": 0.025, "900 K": 0.38}}, "undoped_carriers_of_each_sign_per_cm3": {"300 K": 280000000000000.0, "600 K": 4e+17, "900 K": 6.4e+18}, "fermi_level_below_the_valence_band_top_eV": {"300 K": [-0.1, -0.04, 0.02, 0.13], "600 K": [-0.28, -0.17, -0.05, 0.1], "900 K": [-0.35, -0.3, -0.14, 0.06]}, "conductivity_mass_in_electron_masses": {"300 K": [1.1, 1.1, 1.2, 1.3], "600 K": [1.4, 1.4, 1.4, 1.6], "900 K": [1.7, 1.7, 1.7, 1.9]}, "seebeck_mass_in_electron_masses": {"300 K": [2.7, 2.7, 2.9, 3.2], "600 K": [3.0, 3.0, 3.0, 3.1], "900 K": [3.0, 3.0, 3.0, 2.9]}, "highest_power_factor_over_relaxation_time_1e10_W_per_m_K2_s": {"300 K": 18, "600 K": 42, "900 K": 53}, "doping_at_that_power_factor_per_cm3": {"300 K": 4e+20, "600 K": 9e+20, "900 K": 1e+21}, "seebeck_coefficient_at_that_power_factor_microvolt_per_K": {"300 K": 133, "600 K": 160, "900 K": 188}, "gap_of_these_bands_eV": 0.59}, "structure": {"cell": {"a": 5.984, "c": 11.969}, "sites": [["Hf", "8c", 0, 0, 0.2436], ["Ni", "8d", 0.2467, 0.25, 0.125], ["Al", "4a", 0, 0, 0], ["Sb", "4b", 0, 0, 0.5]], "relaxed_in": "r²SCAN", "starting_structure": "a calculated one from the Open Quantum Materials Database"}, "ground_state": {"method": "r²SCAN", "program": "dft", "energy_above_hull_meV_per_atom": 0, "magnetic_order": "none"}, "notes_on_the_results": {"notes": ["The bands are r²SCAN's, corrected by a fit to HSE06's own levels at 35 k-points. Near the edges the fit misses a point that is left out of it by about 4 meV, on average.", "The bands have a gap of 0.59 eV, against a gap of 0.59 eV in r²SCAN with spin–orbit coupling. HSE06 was made self-consistent on a thin k-mesh, which can widen a narrow gap by about 0.05 eV.", "Within 0.3 eV of their top, the valence bands have maxima at Γ (one valley), at Γ (one valley, shared by 2 bands, 0.10 eV lower), at a point near k = (0.08, 0, 1) (4 valleys, in one spin–orbit branch, 0.17 eV lower) and at the zone-boundary point k = (0, 0, 1) (one valley, in one spin–orbit branch, 0.20 eV lower). Here k is in the reciprocal axes of the conventional cell. Valleys with a barrier of under 15 meV between them count as one. Where the coupling parts the spins, a valley that is named for a point may lie beside it.", "The undoped crystal's own electrons and holes change the coefficient by 10 μV/K or more up to 10¹⁸ per cm³ at 600 K and up to 10²⁰ at 900 K, and the second set's often at heavier doping and lower temperature too. Those values, of which some even have their sign reversed, hang on the gap, and on giving electrons and holes the same relaxation time.", "The highest power factor is sought among the dopings of 10¹⁷ to 10²¹ per cm³ that give the coefficient the carriers' own sign, and leave the Fermi level within 0.5 eV of the gap. At 900 K it is still rising at one of those limits."]}, "run_times": {"this_property": ["r²SCAN+SOC single point with band energies, 8 runs (12 atoms, 5×5×5 k-mesh): from 21 s (bands at 4 k-points) to 57 s (bands at 57 k-points) on 16 vCPUs (Intel Xeon), summing to 5.4 min.", "Gaussian-process model of a hybrid's correction to the bands, 3 runs: 2 s each on 4 vCPUs (Intel Xeon), summing to 6 s.", "HSE06+SOC single point with band energies, 3 runs (12 atoms, 16 k-points, light settings): from 2.4 min (bands at 9 k-points) to 5.3 min (bands at 12 k-points) on 32 vCPUs (Intel Xeon), summing to 12 min.", "BoltzTraP2, band interpolation and Boltzmann transport (12 atoms, 20 bands, 228 irreducible k-points): 5 s on 4 vCPUs (Intel Xeon).", "BoltzTraP2, band interpolation and search for valleys (12 atoms, 20 bands, 228 irreducible k-points): 3 s on 4 vCPUs (Intel Xeon).", "Together these used 8.0 vCPU-hours."]}}